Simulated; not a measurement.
{"formula": "TaCu2Zn3", "space_group": "P4/mmm", "property": "orbital make-up of the electronic states", "method": {"name": "r²SCAN, with Löwdin's projections of the states", "program": "our DFT code", "known_error": "In our tests on 61 crystals, our DFT code and VASP agreed within 0.05 eV on a centre and 1 point on a share nine times in ten, but another choice of orbitals often changes a share by 10 to 60% of itself, and typically moves a centre by 0.1 eV, or by 0.3 for an early metal's d and 0.7 for a metal's p."}, "notes": ["Our DFT code projects the states on free atoms' orbitals, made orthogonal by Löwdin's method, and our own script averages over energy, so counts and shares are approximate.", "A shell's centre is the mean energy of the middle 80% of its filled states, over all its element's atoms, and its marks are the means around their 10% and 90% points. Its count includes its share of the bonds, so a formally empty shell has one too.", "In our tests against measurement (in arXiv:1505.05245 and arXiv:2007.11150), r²SCAN put the d states of Zn and Cd 1.6 to 3.2 eV too high.", "Energies are from the Fermi level, and states are counted down to −12 eV, or −17 for Ta 5d and Zn 3d. A shell may have gaps between its marks, so its centre is a mean and needn't be a level. Weight in a distant band can pull a mark far out, and the centre too.", "Densities of states are of both spins, and are converged to about 5%, except beside narrow peaks and in dips. Those at the Fermi level are averaged over about 0.1 eV, so beside a steep edge they take in its tail.", "These states are calculated without spin–orbit coupling, which would split Ta 5d."], "caution": "Some of these results are doubtful; see the notes after them.", "values": {"filled_shells": {"Ta 5d": {"electrons_per_atom": 4.5, "centre_eV": -2.18, "lower_mark_eV": -5.6, "upper_mark_eV": -0.5}, "Cu 3d": {"electrons_per_atom": 9.8, "centre_eV": -3.37, "lower_mark_eV": -4.6, "upper_mark_eV": -2.6}, "Zn 3d": {"electrons_per_atom": 10.0, "centre_eV": -7.61, "lower_mark_eV": -8.0, "upper_mark_eV": -7.0}}, "states_at_the_fermi_level_per_eV_per_atom": 0.33, "mean_states_per_eV_per_atom_in_ranges_from_the_fermi_level": {"−1.5 to 0 eV": 0.44, "−0.3 to 0 eV": 0.35, "0 to 0.3 eV": 0.33, "0 to 1.5 eV": 0.24}, "shares_at_the_fermi_level_percent": {"Ta 5d": 40, "Cu 3d": 8, "Zn 3d": 2, "the rest": 51}, "states_at_the_fermi_level_per_eV_per_atom_of_its_element": {"Ta 5d": 0.78, "Cu 3d": 0.077, "Zn 3d": 0.012}}, "structure": {"cell": {"a": 2.857, "c": 9.936}, "sites": [["Ta", "1a", 0, 0, 0], ["Cu", "2g", 0, 0, 0.3466], ["Zn", "1d", 0.5, 0.5, 0.5], ["Zn", "2h", 0.5, 0.5, 0.1954]], "relaxed_in": "r²SCAN", "starting_structure": "a calculated one from the Alexandria database"}, "ground_state": {"method": "r²SCAN", "program": "our DFT code", "energy_above_hull_meV_per_atom": 39, "magnetic_order": "none"}, "notes_on_the_results": {"notes": ["Within 1.5 eV of the Fermi level the density of states, per eV and atom and averaged over about 0.1 eV, is highest (0.63) at the lower end of that range. Within 1.5 eV of the Fermi level it is lowest (0.15) at +1.35 eV.", "The rest of the states lies in shells that aren't named, such as most elements' outer s, or in no orbital, as between the atoms. At the Fermi level it is so large that the named shells are a poor description. Most metals' empty p shells aren't projected on, so their neighbours' counts and shares take in part of that weight."]}, "run_times": {"this_property": ["Our DFT code, r²SCAN single point with density of states (6 atoms, 576 k-points, 3,703-point k-mesh for the density of states): 34 s on 4 vCPUs (AMD EPYC)."]}}